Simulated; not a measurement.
{"formula": "Sc5Ir2Sn4", "space_group": "Pbam", "property": "Mössbauer parameters", "of": {"nucleus": "119Sn"}, "method": {"name": "r²SCAN", "program": "dft", "known_error": "In our tests its isomer shifts missed 27 measured ones by 0.12 mm/s on average, and its splittings were typically a quarter off, and too large for tin(II)."}, "notes": ["The parameters are for atoms at rest. Velocities are for the γ ray of 23.87 keV. The splitting has the sign of eQVzz, for the excited level's tabulated quadrupole moment Q of −132 mb (Stone, IAEA, INDC(NDS)-0833, 2021). A site's number counts its element's sites in the structure's order.", "The hyperfine field rests on the calculated magnetic order, leaves out its orbital and dipolar parts, and isn't given as a value. At Sb in Pd₂MnSb it was 15% too large (Phys. Rev. C 13, OSTI 7362589).", "The isomer shift is against CaSnO₃ or SnO₂, from the density at the nucleus by a straight line that is fitted to the measured shifts of 27 sites. How well it ranks similar crystals hasn't been tested.", "Spin–orbit coupling is left out, which can move the gradients at and beside Ir and Sn. In our tests it moved some heavy elements' by next to nothing, and Bi's in Bi₂Se₃ by over half.", "The gradients are those of the magnetic state, whose order, uneven filling of the orbitals or slight distortion can give a site a gradient or an asymmetry that the structure's symmetry forbids.", "The remaining notes are on the crystal's structure and ground state.", "r²SCAN can give a metal moments that are too large, or that the real one lacks, and can choose the wrong order."], "caution": "The crystal's structure or ground state is in some doubt; see the notes after the results.", "values": {"sites": {"Sn1": {"isomer_shift_mm_per_s": 1.82, "quadrupole_splitting_mm_per_s": 1.29, "Vzz_1e21_V_per_m2": -15.5, "asymmetry": 0.23, "Vzz_axis": "towards a neighbouring Ir", "contact_hyperfine_field_T": null}, "Sn2": {"isomer_shift_mm_per_s": 1.9, "quadrupole_splitting_mm_per_s": 1.1, "Vzz_1e21_V_per_m2": -12.9, "asymmetry": 0.44, "Vzz_axis": "towards a neighbouring Ir", "contact_hyperfine_field_T": null}}, "mean_isomer_shift_mm_per_s": 1.86}, "structure": {"cell": {"a": 7.706, "b": 17.344, "c": 3.378}, "sites": [["Sc", "2a", 0, 0, 0], ["Sc", "4g", 0.1286, 0.418, 0], ["Sc", "4g", 0.24, 0.2189, 0], ["Ir", "4h", 0.031, 0.3071, 0.5], ["Sn", "4h", 0.0855, 0.8467, 0.5], ["Sn", "4h", 0.2008, 0.5667, 0.5]], "relaxed_in": "r²SCAN", "starting_structure": "a guess, made by putting other elements into another crystal's structure, and relaxing or resizing it with learned potentials"}, "ground_state": {"method": "r²SCAN", "program": "dft", "energy_above_hull_meV_per_atom": 8, "magnetic_order": "antiferromagnetic", "kind_of_order_is_decided_in_this_method": false}, "notes_on_the_results": {"notes": ["At Sn1 the calculation gives a contact hyperfine field of size 6.6 T.", "At Sn2 the calculation gives a contact hyperfine field of size 5.5 T.", "By Löwdin's projections, Sn1's valence shell holds 1.43 s and 3.06 p electrons, of which the p orbital along the axis of Vzz holds 1.15 electrons, and the two across it 0.95 each on average; Sn2's valence shell holds 1.45 s and 3.12 p electrons, of which the p orbital along the axis of Vzz holds 1.15 electrons, and the two across it 0.99 each on average. These counts move charge from anions to cations, so they compare only between sites with like neighbours, and to about 0.03 electron. In our tests an imbalance of under 0.2 electron followed the gradient poorly. In a few test crystals an s electron was worth about +3.6 mm/s of shift, and a p electron −0.4.", "The remaining notes are on the crystal's structure and ground state.", "The magnetic order is undecided, since the lowest states are too close to rank with confidence."]}, "run_times": {"this_property": ["r²SCAN single point with electric field gradients, 2 runs (22 atoms, spin-polarised): 3.7 min (200 k-points) and 6.5 min (420 k-points) on 16 vCPUs (Intel Xeon).", "r²SCAN single point (22 atoms, 200 k-points, spin-polarised): 5.2 min on 16 vCPUs (Intel Xeon).", "Together these used 4.1 vCPU-hours."]}}